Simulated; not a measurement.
{"formula": "Rb2NaNpCl6", "space_group": "P2_1/c", "property": "band gap", "method": {"name": "HSE06, without phonons or spin–orbit coupling", "program": "dft", "known_error": "We have no test on such magnets, and in our tests on four magnetic dioxides of actinides HSE06 missed the measured gap by 0.3 eV on average."}, "notes": ["Spin–orbit coupling, which is left out, splits a partly filled f shell, and may change this gap markedly.", "Coordinates of k are in the reciprocal axes of the conventional cell.", "The remaining notes are on the crystal's structure and ground state.", "A partly filled 5f shell has several states in r²SCAN, and a calculation can end in one that is up to 0.1 eV per atom above the lowest, with another gap and another ranking of the magnetic orders.", "The ground state's moments on neptunium are the spins alone, without the orbital moments that spin–orbit coupling brings. The real moments on neptunium, and their order, may be quite different, or they may vanish.", "r²SCAN puts the filled 5f levels of neptunium too high and the empty ones too low, so the real gap may be much wider than r²SCAN's, as it was by 1.5 to 2 eV in our tests of three dioxides.", "r²SCAN+rVV10 can choose the wrong magnetic order, or give one to a crystal that really has none."], "caution": "The crystal's structure or ground state is in some doubt; see the notes after the results.", "values": {"band_gap_eV": 3.82, "gap_type": "direct", "valence_top_at": "zone-boundary point k = (0.5, 0, 0)", "conduction_bottom_at": "zone-boundary point k = (0.5, 0, 0)", "least_direct_gap_eV": 3.82, "band_gap_with_spin_orbit_eV": null}, "structure": {"cell": {"a": 7.322, "b": 7.733, "c": 12.852, "beta": 124.18}, "sites": [["Rb", "4e", 0.2299, 0.065, 0.7509], ["Na", "2a", 0, 0, 0], ["Np", "2d", 0.5, 0, 0.5], ["Cl", "4e", 0.1542, 0.1991, 0.4561], ["Cl", "4e", 0.2675, 0.7023, 0.4615], ["Cl", "4e", 0.3308, 0.0202, 0.2496]], "relaxed_in": "r²SCAN+rVV10", "starting_structure": "a calculated one from the Alexandria database"}, "ground_state": {"method": "r²SCAN+rVV10", "program": "dft", "energy_above_hull_meV_per_atom": 32, "band_gap_eV": 1.9, "band_gap_with_spin_orbit_eV": 1.75, "magnetic_order": "ferromagnetic", "kind_of_order_is_decided_in_this_method": false}, "notes_on_the_results": {"notes": ["Both edges belong to the majority spin.", "HSE06 with spin–orbit coupling isn't set up here for magnets. The change that the coupling makes in r²SCAN+rVV10 would leave a gap of 3.67 eV, but what it does to this partly filled shell there needn't hold in HSE06.", "The remaining notes are on the crystal's structure and ground state.", "The magnetic order is undecided, since the lowest states are too close to rank with confidence. The spins lie 7.3 Å or more apart and hardly couple, so they would be paramagnetic at all but the lowest temperatures."]}, "run_times": {"this_property": ["HSE06 single point with band energies (20 atoms, 12 k-points, bands at 6 k-points, spin-polarised): 14 min on 16 vCPUs (Intel Xeon).", "HSE06 single point with band energies (20 atoms, 12 k-points, bands at 6 k-points, spin-polarised): 7.8 min on 32 vCPUs (Intel Xeon).", "PBEsol+U single point, 3 runs (20 atoms, 4 k-points, spin-polarised): 27 s to 2.4 min each on 4 vCPUs (Intel Xeon), summing to 4.3 min.", "PBEsol+U search for the lowest filling of the orbitals (20 atoms, 4 k-points, spin-polarised, light settings): 7.2 min on 4 vCPUs (Intel Xeon).", "Together these used 8.6 vCPU-hours."]}}